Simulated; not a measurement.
{"formula": "MgGeF6", "space_group": "Fm-3m", "property": "electric field gradients and quadrupole couplings", "method": {"name": "r²SCAN", "program": "dft", "known_error": "In our tests on 74 crystals, 83 quadrupole couplings of various elements lay typically 10% from the measured ones, and within 25% four times in five, though small ones can be far off."}, "notes": ["The gradients are for atoms at rest. Vzz is the tensor's principal value of largest size.", "The remaining notes are on the crystal's structure and ground state.", "The gap of a halide in r²SCAN is typically 25 to 35% too narrow, by our tests."], "caution": "The crystal's structure or ground state is in some doubt; see the notes after the results.", "structure": {"cell": {"a": 7.533}, "sites": [["Mg", "4a", 0, 0, 0], ["Ge", "4b", 0.5, 0.5, 0.5], ["F", "24e", 0.262, 0, 0]], "relaxed_in": "r²SCAN", "starting_structure": "a calculated one from the Open Quantum Materials Database"}, "values": {"sites": {"Mg": {"Vzz_1e21_V_per_m2": 0.0}, "Ge": {"Vzz_1e21_V_per_m2": 0.0}, "F": {"Vzz_1e21_V_per_m2": 16.0, "asymmetry": 0.0, "Vzz_axis": "along ⟨100⟩ (along its bonds to Ge and Mg)"}}}, "ground_state": {"method": "r²SCAN", "program": "dft", "energy_above_hull_meV_per_atom": 14, "magnetic_order": "none"}, "notes_on_the_results": {"notes": ["Among the atoms of F, Vzz lies along 3 different directions.", "By Löwdin's projections, F's p orbital along the axis of Vzz holds 1.77 electrons, and the two across it 1.96 each on average. These counts move charge from anions to cations, so they compare only between sites with like neighbours, and to about 0.03 electron. In our tests an imbalance of under 0.2 electron followed the gradient poorly.", "The remaining notes are on the crystal's structure and ground state.", "The crystal lies 14 meV per atom above another structure of this formula, one built by analogy with a form of MgSnF₆, in space group R-3."]}, "run_times": {"this_property": ["r²SCAN single point with electric field gradients (8 atoms, 7×7×7 k-mesh): 4 s on 4 vCPUs (AMD EPYC).", "r²SCAN single point (8 atoms, 7×7×7 k-mesh): 4 s on 4 vCPUs (AMD EPYC).", "Together these used 32 vCPU-seconds."]}}